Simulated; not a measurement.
{"formula": "Cu2HfTe2Se", "space_group": "C2/m", "property": "phonon spectrum", "method": {"name": "harmonic phonons by finite displacements in r²SCAN", "program": "The DFT code for the forces and phonopy 4.13 for the interpolation, with our own scripts for the force constants and sums", "known_error": "In our tests of r²SCAN on insulators without moments, the highest optical frequency at Γ, without any longitudinal shift, was typically 1.3% from the measured one (91 crystals) and the entropy at 298 K 1.2% (62), with nine in ten within about 6 and 4%, but one soft polar mode was 30% too low."}, "notes": ["The force constants are from frozen waves at 6 distinct wavevectors, on a superlattice that is at least 8 Å across.", "The LO–TO splitting is from Born charges and ε∞ found by perturbation theory with r²SCAN.", "The optical frequencies at Γ are without the shift of the longitudinal modes.", "On a superlattice under 10 Å across the displacements may be off by 5% or more, since it has few of the long waves on which they rest.", "The sums over the modes are given whether or not the crystal survives to each temperature, and leave out anharmonicity and thermal expansion.", "An instability between the calculated wavevectors could be missed, as could a weak one to a uniform strain.", "The Debye temperature is that of a Debye spectrum with the same mean frequency, and can lie far from the usual one, which rests on the sound waves.", "The dispersion's lines are in the reciprocal axes of the conventional cell, and run from Γ up to the wave that doubles the primitive cell. A point with * is interpolated, which is least sure for the lowest branches, and can make a real mode imaginary. At ζ = 0 the longitudinal modes have their shift for that direction. On a superlattice under 10 Å across, a low mode with * can be off by half or more, as one was in our test of HfVGe.", "Wavevectors q are in the reciprocal axes of the conventional cell.", "The values leave out spin–orbit coupling.", "The remaining notes are on the crystal's structure and ground state.", "r²SCAN puts Cu's and Ag's filled d levels too high, so such a compound's gap is typically 0.6 to 1.1 eV too narrow, and can close."], "values": {"has_imaginary_modes": false, "highest_frequency_cm-1": 224, "optical_frequencies_at_gamma_cm-1": [39, 54, 55, 61, 70, 71, 75, 91, 92, 100, 105, 113, 119, 124, 127, 135, 143, 144, 148, 157, 159, 170, 170, 170, 172, 173, 173, 181, 184, 192, 200, 217, 219], "highest_longitudinal_frequency_at_gamma_cm-1": 222, "frequencies_at_zone_boundary_cm-1": {"q = (1, 0, 0)": [23, 25, 32, 39, 54, 55, 64, 70, 70, 74, 78, 92, 101, 101, 113, 120, 124, 126, 136, 144, 148, 148, 158, 161, 170, 170, 170, 172, 173, 175, 183, 183, 197, 198, 218, 219], "q = (0, 0, 1/2)": [25, 31, 39, 54, 56, 57, 59, 66, 73, 77, 82, 91, 98, 107, 111, 118, 129, 131, 133, 138, 142, 146, 156, 156, 170, 170, 171, 172, 173, 174, 178, 189, 194, 194, 218, 224], "q = (1, 0, 1/2)": [32, 32, 36, 52, 54, 58, 66, 69, 71, 74, 75, 91, 101, 110, 115, 116, 126, 129, 136, 137, 142, 146, 155, 160, 169, 170, 170, 173, 173, 175, 182, 186, 192, 197, 219, 221], "q = (1/2, 1/2, 1/2)": [58, 63, 64, 68, 71, 75, 77, 82, 84, 89, 90, 102, 104, 105, 113, 121, 126, 127, 130, 130, 148, 150, 156, 158, 161, 162, 178, 181, 181, 183, 184, 186, 199, 200, 214, 217], "q = (1/2, 1/2, 0)": [58, 59, 67, 70, 70, 73, 82, 90, 91, 94, 97, 102, 107, 109, 114, 121, 122, 123, 127, 128, 142, 142, 150, 155, 164, 164, 177, 182, 184, 184, 184, 185, 198, 201, 214, 218]}, "dispersion_cm-1": {"(ζ, 0, 0)": {"ζ = 0": [0, 0, 0, 39, 54, 55, 61, 70, 71, 75, 91, 92, 100, 105, 113, 119, 124, 128, 135, 143, 146, 148, 157, 162, 170, 170, 170, 172, 173, 174, 184, 184, 194, 200, 217, 220], "ζ = 1/2*": [14, 15, 31, 36, 47, 55, 65, 70, 74, 75, 84, 92, 100, 103, 113, 120, 124, 127, 136, 143, 147, 148, 158, 161, 170, 170, 170, 172, 173, 175, 183, 184, 195, 199, 218, 219], "ζ = 1": [23, 25, 32, 39, 54, 55, 64, 70, 70, 74, 78, 92, 101, 101, 113, 120, 124, 126, 136, 144, 148, 148, 158, 161, 170, 170, 170, 172, 173, 175, 183, 183, 197, 198, 218, 219]}, "(0, ζ, 0)": {"ζ = 0": [0, 0, 0, 39, 55, 55, 61, 70, 71, 77, 91, 92, 100, 105, 113, 119, 127, 130, 135, 143, 145, 148, 157, 159, 170, 170, 171, 172, 173, 181, 184, 191, 192, 200, 217, 219], "ζ = 1/2*": [58, 59, 68, 70, 70, 73, 82, 90, 91, 95, 96, 103, 107, 109, 113, 121, 122, 123, 127, 128, 142, 142, 150, 155, 164, 164, 177, 183, 183, 184, 184, 185, 199, 201, 214, 218], "ζ = 1": [23, 25, 32, 39, 54, 55, 64, 70, 70, 74, 78, 92, 101, 101, 113, 120, 124, 126, 136, 144, 148, 148, 158, 161, 170, 170, 170, 172, 173, 175, 183, 183, 197, 198, 218, 219]}, "(0, 0, ζ)": {"ζ = 0": [0, 0, 0, 39, 54, 55, 61, 70, 71, 75, 91, 92, 100, 105, 113, 119, 124, 128, 135, 143, 146, 148, 157, 159, 170, 170, 170, 172, 173, 176, 182, 184, 192, 200, 217, 222], "ζ = 1/4*": [17, 20, 34, 39, 56, 57, 62, 68, 74, 75, 86, 91, 99, 106, 113, 120, 126, 129, 135, 137, 145, 149, 155, 159, 168, 170, 170, 172, 173, 177, 180, 186, 193, 197, 218, 223], "ζ = 1/2": [25, 31, 39, 54, 56, 57, 59, 66, 73, 77, 82, 91, 98, 107, 111, 118, 129, 131, 133, 138, 142, 146, 156, 156, 170, 170, 171, 172, 173, 174, 178, 189, 194, 194, 218, 224]}}, "density_of_states": {"bin_width_cm-1": 20, "percent_of_modes": [0, 3, 7, 13, 10, 11, 11, 11, 13, 14, 6, 0]}, "mean_frequency_cm-1": 129, "mean_frequency_by_element_cm-1": {"Cu": 131, "Hf": 114, "Te": 121, "Se": 155}, "debye_temperature_of_the_mean_frequency_K": 247, "widest_gap_cm-1": 13, "branch_groups": [{"branches": 34, "range_cm-1": [0, 201], "kinetic_energy_percent": {"Te": 35, "Cu": 33, "Hf": 17, "Se": 15}}, {"branches": 2, "range_cm-1": [214, 224], "kinetic_energy_percent": {"Se": 46, "Cu": 34, "Hf": 14}}], "zero_point_energy_meV_per_atom": 23.9, "vibrational_free_energy_meV_per_atom": {"50 K": 23, "100 K": 17, "200 K": -7, "298 K": -43, "600 K": -197, "1000 K": -461}, "vibrational_entropy_J_per_K_mol_atoms": {"50 K": 5.6, "100 K": 15.7, "200 K": 30.3, "298 K": 39.8, "600 K": 56.9, "1000 K": 69.5}, "isochoric_heat_capacity_J_per_K_mol_atoms": {"50 K": 10.1, "100 K": 18.6, "200 K": 23.0, "298 K": 24.0, "600 K": 24.7, "1000 K": 24.9}, "isochoric_specific_heat_at_298_K_J_per_g_K": 0.226, "mean_on_site_force_constant_N_per_m": {"Cu": 73, "Hf": 165, "Te": 127, "Se": 124}, "rms_displacement_along_one_axis_at_298_K_Å": {"Cu": 0.115, "Hf": 0.088, "Te": 0.093, "Se": 0.095}, "rms_displacement_along_one_axis_at_0_K_Å": {"Cu": 0.05, "Hf": 0.033, "Te": 0.037, "Se": 0.041}, "rms_displacement_by_axis_at_298_K_Å": {"Cu": {"a": 0.118, "b": 0.118, "c": 0.111}, "Hf": {"a": 0.085, "b": 0.09, "c": 0.087}, "Te": {"a": 0.092, "b": 0.098, "c": 0.089}, "Se": {"a": 0.097, "b": 0.093, "c": 0.098}}}, "structure": {"cell": {"a": 19.885, "b": 4.021, "c": 7.238, "beta": 98.39}, "sites": [["Cu", "4i", 0.0451, 0, 0.1569], ["Cu", "4i", 0.287, 0, 0.5761], ["Hf", "4i", 0.3579, 0, 0.9488], ["Te", "4i", 0.2498, 0, 0.2166], ["Te", "4i", 0.419, 0, 0.6294], ["Se", "4i", 0.083, 0, 0.854]], "relaxed_in": "r²SCAN", "starting_structure": "a calculated one from the Open Quantum Materials Database"}, "ground_state": {"method": "r²SCAN", "program": "dft", "energy_above_hull_meV_per_atom": 14, "magnetic_order": "none"}, "notes_on_the_results": {"notes": ["The zone's boundary is listed only where a wave doubles the cell. The softest mode there has 42% of its kinetic energy on Te, 26% on Hf, 22% on Cu and 10% on Se, and moves the atoms mostly along b."]}, "run_times": {"this_property": ["r²SCAN single point, 97 runs: from 20 s (12 atoms, 200 k-points) to 2.8 min (24 atoms, 100 k-points) on 16 vCPUs, summing to 2.3 h.", "r²SCAN DFPT permittivity and Born charges with their ground state (12 atoms, 135 k-points, 375-point k-mesh for the density and further k-points of its own for the field's response): 5.2 min on 16 vCPUs (Intel Xeon).", "phonopy, phonon spectrum and thermal properties from given force constants (12 atoms): 4 s on 4 vCPUs (AMD EPYC).", "phonopy, phonon density of states from given force constants (12 atoms): 2 s on 4 vCPUs (AMD EPYC).", "phonopy, phonon dispersion from given force constants (12 atoms): 1 s on 4 vCPUs (AMD EPYC).", "Together these used 39 vCPU-hours."]}}